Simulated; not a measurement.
{"what": "The passage of one Ca atom through graphene with a divacancy rebuilt as three pentagons and three heptagons.", "series": ["Metals through graphene with a divacancy rebuilt as three pentagons and three heptagons (the metal changes)", "Ca through openings in graphene (the opening changes)"], "method": "Plane-wave PAW DFT in our DFT code, with a smooth cutoff about 390 eV, Gaussian smearing of 0.05 eV, a dipole correction and a search for lower electronic states at each minimum and top. Structures, and every value that names no other method, are from r²SCAN+rVV10 on a shifted 2×2 k-mesh, at its own lattice constant. The values of HSE06+rVV10, rev-vdW-DF2, RPBE are single points at those structures, and not their own minima or saddles. HSE06's rVV10 has our DFT code's own fitted damping. RPBE has no dispersion. Each value under energies includes the change that r²SCAN+rVV10 gave on a shifted 4×4 k-mesh. The periodic cell is neutral, with one guest, and the sheet free-standing, with no substrate, metal film or field. Energies are static, with no zero-point or thermal terms, and with collinear spin and no spin–orbit coupling.", "search": "The learned potential PET-MAD-S 1.6 proposed the structures: it dropped the atom on up to ten spots of each face (or of one, where they're alike) and put it at 16 random places in the sheet, all within 2.3 Å of the defect's middle, and relaxed 12 ways through, of which 1 had its minima relaxed in DFT. The minima and tops given here were then relaxed in r²SCAN+rVV10, with every atom free and the cell fixed, the tops by a climbing elastic band. The atom was also dropped into the widest channel in r²SCAN+rVV10 itself. The path is the lowest over all those hops, which may be joined through copies by symmetry. Hops that looked far lower than the highest weren't climbed. No path was tried on which the atom stays behind in place of one of the sheet's, so a lower route may exist.", "lab_check": "The barriers are unchecked, as we found no measured one for a metal's passage through a known opening. Against related measurements, mostly on supported sheets or bulk crystals, r²SCAN+rVV10 missed two of our marks. Taking a top under the free atom's energy plus 0.3 eV as passable, it gave 4 of 5 reported outcomes (3 of them inferred with DFT's help), but not the only one that was blocked, Au at bilayer silica. For K on graphene it gave a binding 46% (0.46 eV) stronger, and a height just over 7% lower, than those on graphite, against marks of 25% and 7%. It met our marks on 6 bond lengths in graphene's holes (1.2% off on average; 4 are EXAFS fits of N-doped carbon powders) and on adatoms' sites and magnetism (5 of 6 right, but not Co's site).", "known_errors": "The search can miss a lower path or minimum. A second one, with other random starts and twice the effort, moved 5 of 58 random cases' barriers by over 0.1 eV: one down by 0.4 eV (53%), and four up by 8 to 14%. Another learned potential led DFT to a barrier over 0.1 eV lower in 2 of 27 (by 4 to 5%), and to such a deeper minimum in 1 of 28 (by 7% of its binding). Cells about twice as large moved 10 barriers by 0.05 eV on average (1.5% of their mean, but 45% of the smallest), and their binding energies by up to 7%, though the cases that depend most on the k-mesh weren't among them. In 4 cases VASP, on the same structures, differed by up to 0.02 eV in the barrier (at most 8%) and up to 0.13 eV in the binding energy (29% of that one).", "definitions": "A minimum counts if the guest has pulled none of the sheet's atoms from its place and lies within 3.1 Å of the defect's axis, or else only where no other was found. A landing is the lowest such one that an atom dropped from that side relaxed into, which can lie within the sheet, or at which the proposed paths stopped at over 0.5 Å from the middle on that side, if the way from there has the same top. A barrier is the path's top over that landing, so it leaves out the energy to get away again afterwards. The binding energy is the free atom's and the empty sheet's, less that of the deepest minimum that counts, which needn't lie on the path. A height is over the sheet's middle plane, as that lies about the atom. The solid metal is fcc Ca.", "empty_sheet": {"cell": "C70", "unstrained_lattice_constant_A": 2.455, "faces_are_alike": true, "widest_straight_channel_radius_to_the_nuclei_A": 1.59, "buckling_A": 0.01, "cell_moment_muB": {"r²SCAN+rVV10": 0.0, "HSE06+rVV10": 0.0, "rev-vdW-DF2": 0.0, "RPBE": 0.0}, "about_the_moments": "On the finer k-mesh r²SCAN+rVV10 gives the cell 0.72 μB, so these moments, and the splitting of any levels, come partly from the coarser one.", "work_function_of_the_upper_face_eV": 4.74, "about": "This is the lowest form that was found from starts near the plain cut. One whose atoms have hopped to other sites could be lower."}, "free_atom_moment_muB": {"r²SCAN+rVV10": 0.0, "HSE06+rVV10": 0.0, "rev-vdW-DF2": 0.0, "RPBE": 0.0}, "energies": {"barrier_from_above_eV": {"r²SCAN+rVV10": 8.52, "HSE06+rVV10": 8.85, "rev-vdW-DF2": 8.22, "RPBE": 8.16}, "binding_energy_eV": {"r²SCAN+rVV10": 3.37, "HSE06+rVV10": 3.23, "rev-vdW-DF2": 2.85, "RPBE": 2.29}, "top_over_the_free_atom_eV": {"r²SCAN+rVV10": 5.15, "HSE06+rVV10": 5.62, "rev-vdW-DF2": 5.37, "RPBE": 5.87}, "deepest_minimum_over_the_solid_metal_eV": {"r²SCAN+rVV10": -1.13}, "top_over_the_solid_metal_eV": {"r²SCAN+rVV10": 7.38}, "deepest_minimum_over_an_adatom_on_the_perfect_sheet_eV": {"r²SCAN+rVV10": -2.18, "HSE06+rVV10": -2.33, "rev-vdW-DF2": -1.93, "RPBE": -1.94}, "top_over_an_adatom_on_the_perfect_sheet_eV": {"r²SCAN+rVV10": 6.34, "HSE06+rVV10": 6.52, "rev-vdW-DF2": 6.29, "RPBE": 6.23}}, "agreement": {"barrier_from_above": "The 4 functionals span 0.69 eV (8% of r²SCAN+rVV10's value), and agree on the sign.", "binding_energy": "The 4 functionals span 1.08 eV (32% of r²SCAN+rVV10's value), and agree on the sign.", "top_over_the_free_atom": "The 4 functionals span 0.72 eV (14% of r²SCAN+rVV10's value), and agree on the sign."}, "rates": {"about": "log₁₀ of the passages a second of an atom at the upper landing, by Arrhenius's law with an assumed, and not calculated, attempt frequency of 10¹³ per second. It leaves out getting away on the far side, and the atom's leaving by easier ways.", "at_100_C": {"r²SCAN+rVV10": -102.1, "HSE06+rVV10": -106.5, "rev-vdW-DF2": -98.0, "RPBE": -97.2, "spread_in_decades": 9.3}, "at_400_C": {"r²SCAN+rVV10": -50.8, "HSE06+rVV10": -53.3, "rev-vdW-DF2": -48.5, "RPBE": -48.1, "spread_in_decades": 5.2}}, "landing_from_above": {"height_A": 1.87, "nearest_neighbours_A": {"C": [2.47, 2.47, 2.51, 2.51, 2.62, 2.62, 2.64]}, "guest_hirshfeld_moment_muB": 0.0, "guest_bader_charge_e": 1.48, "largest_move_of_a_sheet_atom_A": 0.07, "cell_moment_muB": {"r²SCAN+rVV10": 0.0, "HSE06+rVV10": 0.0, "rev-vdW-DF2": 0.0, "RPBE": 0.0}, "work_function_of_the_upper_face_eV": 2.9}, "top_of_the_path": {"height_A": -0.19, "nearest_neighbours_A": {"C": [2.11, 2.29, 2.31, 2.39, 2.5, 2.62]}, "guest_hirshfeld_moment_muB": 0.05, "guest_bader_charge_e": 1.43, "sheet_bonds_opened": ["C–C from 1.52 to 3.11 Å", "C–C from 1.49 to 4.03 Å"], "largest_move_of_a_sheet_atom_A": 2.09, "cell_moment_muB": {"r²SCAN+rVV10": 0.0, "HSE06+rVV10": 0.0, "rev-vdW-DF2": 0.0, "RPBE": 0.0}, "work_function_of_the_upper_face_eV": 4.65, "energy_of_bending_the_sheet_alone_eV": 10.32}, "path": {"about": "From above to below, in r²SCAN+rVV10, without the finer mesh. Energies count from the landing from above, and the images' include the smearing's entropy.", "steps": [{"minimum_eV": 0.0, "height_A": 1.87, "nearest_neighbours_A": {"C": [2.47, 2.47, 2.51, 2.51, 2.62, 2.62, 2.64]}}, {"hop": "climbed", "top_eV": 8.54, "images_height_A": [1.87, 2.05, 1.92, 1.51, -0.19, -1.35, -1.7, -1.88, -1.87], "images_eV": [0.0, 0.75, 3.19, 6.27, 8.55, 7.19, 4.34, 0.5, 0.0], "images_cell_moment_muB": [0, 0, 0, 0, 0, 0, 0, 0, 0]}, {"minimum_eV": 0.0, "height_A": -1.87, "nearest_neighbours_A": {"C": [2.47, 2.47, 2.51, 2.51, 2.62, 2.62, 2.64]}}], "crosses_this_far_from_the_axis_A": 0.8}, "structures": {"about": "Cartesian positions in Å, from r²SCAN+rVV10, of the guest and of 24 of the sheet's atoms about its way.", "cell": [[14.728, 0.0, 0.0], [-7.364, 12.755, 0.0], [0.0, 0.0, 14.0]], "empty": ["C -1.27 3.60 0.00", "C -0.17 2.70 0.00", "C 2.36 -2.65 0.00", "C 3.62 -3.43 0.00", "C 2.42 -1.20 0.00", "C 2.42 1.20 0.00", "C 3.75 0.69 0.00", "C 1.12 3.37 0.00", "C 2.36 2.65 0.00", "C 3.75 -0.70 0.00", "C -3.47 0.72 0.00", "C -2.48 -2.90 0.00", "C -1.27 -3.59 0.00", "C -3.48 -0.72 0.00", "C -2.25 -1.50 0.00", "C -2.25 1.50 0.00", "C -2.48 2.90 0.00", "C 1.16 -4.84 0.00", "C -0.17 -2.70 0.00", "C 1.12 -3.37 0.00", "C 0.00 0.00 0.00", "C 1.49 0.00 0.00", "C -0.74 1.29 0.00", "C -0.74 -1.29 0.00"], "landing_from_above": ["Ca 0.91 -1.56 1.83", "C -1.27 3.59 0.01", "C -0.17 2.71 0.00", "C 2.37 -2.66 -0.04", "C 3.62 -3.43 -0.01", "C 2.43 -1.19 -0.07", "C 2.44 1.22 0.00", "C 3.76 0.70 -0.01", "C 1.12 3.37 0.01", "C 2.37 2.66 0.01", "C 3.76 -0.69 -0.02", "C -3.48 0.72 0.01", "C -2.49 -2.90 -0.01", "C -1.28 -3.60 -0.02", "C -3.49 -0.72 0.01", "C -2.27 -1.51 0.00", "C -2.26 1.50 0.01", "C -2.48 2.90 0.01", "C 1.16 -4.86 0.00", "C -0.18 -2.71 -0.07", "C 1.12 -3.38 -0.04", "C -0.02 0.03 -0.06", "C 1.49 0.02 -0.02", "C -0.75 1.29 0.00", "C -0.76 -1.28 -0.02"], "top_of_the_path": ["Ca 0.46 -0.65 -0.40", "C -1.29 3.60 -0.01", "C -0.22 2.73 -0.39", "C 2.45 -2.68 0.57", "C 3.69 -3.46 0.44", "C 2.62 -1.23 0.71", "C 2.56 1.17 0.46", "C 3.88 0.66 0.26", "C 1.14 3.32 -0.15", "C 2.38 2.62 0.14", "C 3.90 -0.73 0.41", "C -3.56 0.76 -0.39", "C -2.43 -2.91 -0.60", "C -1.19 -3.60 -0.28", "C -3.63 -0.71 -0.56", "C -2.50 -1.51 -0.97", "C -2.40 1.62 -0.36", "C -2.53 2.94 0.02", "C 1.22 -4.91 0.34", "C -0.02 -2.85 0.00", "C 1.18 -3.47 0.36", "C -1.09 0.45 -1.73", "C 1.82 0.09 1.03", "C -0.96 1.51 -0.80", "C -1.58 -0.70 -1.64"]}, "run_times": ["relaxation with r²SCAN+rVV10 in our DFT code (2 atoms): 4 s on 8 vCPUs (AMD EPYC).", "starting structures, relaxed by the learned potential PET-MAD-S 1.6 (70 atoms): 69 s on 4 vCPUs (AMD EPYC).", "r²SCAN+rVV10 relaxations in our DFT code, with searches for lower electronic states, 8 runs (70 to 71 atoms): 52 to 370 s each on 16 vCPUs (AMD EPYC, Intel Xeon).", "a search for resting places and paths, by the learned potential PET-MAD-S 1.6 (71 atoms): 614 s on 8 vCPUs (AMD EPYC).", "r²SCAN+rVV10 climbing elastic band in our DFT code, with a search for lower electronic states at its top (71 atoms): 653 s on 16 vCPUs (Intel Xeon).", "single points in our DFT code, with searches for lower electronic states, by r²SCAN+rVV10, rev-vdW-DF2, RPBE, 4 runs (1 to 71 atoms): 96 to 1,240 s each on 16 vCPUs (AMD EPYC, Intel Xeon).", "HSE06+rVV10 single point in our DFT code, started from r²SCAN+rVV10's, with searches for lower electronic states, 2 runs (71 atoms): 22 to 29 s each on one H100.", "single points in our DFT code, with searches for lower electronic states, by r²SCAN+rVV10 (70 atoms): 207 s on 16 vCPUs (Intel Xeon).", "HSE06+rVV10 single point in our DFT code, started from r²SCAN+rVV10's, with searches for lower electronic states, 2 runs (1 to 70 atoms): 13 to 21 s each on one H200.", "r²SCAN+rVV10 relaxation of the solid metal in our DFT code (1 atoms): 36 s on 8 vCPUs (AMD EPYC)."]}